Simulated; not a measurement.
{"formula": "CuNbO3", "space_group": "P2_1/c", "property": "Seebeck coefficient against doping and temperature", "of": {"carriers": "holes"}, "method": {"name": "Boltzmann equation at a constant relaxation time, on HSE06's bands with spin–orbit coupling, as our own script fitted them to its levels and r²SCAN's", "program": "The DFT code and BoltzTraP2 26.3.1", "known_error": "In our tests on 16 doped crystals with gaps under 1 eV in r²SCAN, it missed 66 measured coefficients by 20 μV/K in the median, and nine in ten by under 70."}, "notes": ["BoltzTraP2 interpolated the bands from 275 k-points that symmetry leaves distinct, and misses further points near the edges by about 1 meV.", "Each mass is that of one parabolic band with as many holes and the same conductivity or Seebeck coefficient.", "The values without an axis are for grains of all orientations side by side. In so low a symmetry the axes are the conductivity's principal ones, which are found anew at each doping and temperature.", "While one sign of carrier conducts, the coefficient depends on how the relaxation time changes with energy, and not on its length. The second set of values has scattering in proportion to the density of states, which in doped crystals missed measurements by more, nearly always falling short, and sometimes had the wrong sign.", "Doping only moves the Fermi level in the static crystal's bands, which is crude at 10²¹ per cm³. Phonon drag and polarons are left out, and whether the crystal can be so doped or so heated isn't calculated.", "The remaining notes are on the crystal's structure and ground state.", "A real form can lie above another if it is made at high pressure or temperature. DFT can also misrank two forms, as r²SCAN puts rutile above anatase, and hcp Co above bcc.", "r²SCAN binds monovalent Cu in oxides too weakly against divalent Cu and the metal, by about 0.1 eV for each Cu atom in our test against measurement. So it makes Cu₂O unstable against CuO and Cu, though the real one is stable.", "r²SCAN puts Cu's and Ag's filled d levels too high, so such a compound's gap is typically 0.8 to 1.5 eV too narrow, and can close."], "caution": "Some of these results are doubtful; see the notes after them.", "values": {"net_doping_per_cm3": [1e+18, 1e+19, 1e+20, 1e+21], "seebeck_coefficient_microvolt_per_K": {"300 K": [711, 513, 316, 135], "600 K": [784, 586, 388, 192], "900 K": [820, 622, 424, 226]}, "seebeck_coefficient_with_scattering_by_density_of_states_microvolt_per_K": {"300 K": [652, 454, 260, 90], "600 K": [738, 540, 342, 151], "900 K": [779, 584, 385, 189]}, "seebeck_coefficient_by_axis_microvolt_per_K": {"best conducting": {"300 K": [717, 518, 321, 137], "600 K": [784, 586, 388, 192], "900 K": [818, 620, 421, 223]}, "second": {"300 K": [686, 488, 292, 116], "600 K": [771, 573, 376, 186], "900 K": [818, 620, 422, 228]}, "third": {"300 K": [745, 547, 351, 164], "600 K": [806, 608, 409, 208], "900 K": [831, 634, 435, 235]}}, "conductivity_over_relaxation_time_1e18_per_ohm_m_s": {"300 K": [0.0093, 0.093, 0.92, 8.2], "600 K": [0.0068, 0.068, 0.67, 6.1], "900 K": [0.0049, 0.049, 0.49, 4.5]}, "conductivity_over_relaxation_time_by_axis_1e18_per_ohm_m_s": {"best conducting": {"300 K": [0.017, 0.17, 1.7, 15], "600 K": [0.013, 0.13, 1.3, 12], "900 K": [0.0092, 0.092, 0.91, 8.4]}, "second": {"300 K": [0.008, 0.08, 0.78, 6.0], "600 K": [0.005, 0.05, 0.49, 4.3], "900 K": [0.0035, 0.035, 0.34, 3.2]}, "third": {"300 K": [0.0028, 0.028, 0.29, 3.0], "600 K": [0.0026, 0.026, 0.26, 2.5], "900 K": [0.0021, 0.021, 0.2, 1.9]}}, "undoped_seebeck_coefficient_microvolt_per_K": {"900 K": -740}, "undoped_seebeck_coefficient_with_scattering_by_density_of_states_microvolt_per_K": {"900 K": -980}, "undoped_seebeck_coefficient_by_axis_microvolt_per_K": {"best conducting": {"900 K": -521}, "second": {"900 K": -908}, "third": {"900 K": -869}}, "undoped_conductivity_over_relaxation_time_1e18_per_ohm_m_s": {"900 K": 0.00021}, "undoped_conductivity_over_relaxation_time_by_axis_1e18_per_ohm_m_s": {"best conducting": {"900 K": 0.00027}, "second": {"900 K": 0.00026}, "third": {"900 K": 0.00012}}, "undoped_carriers_of_each_sign_per_cm3": {"900 K": 7600000000000000.0}, "fermi_level_below_the_valence_band_top_eV": {"300 K": [-0.15, -0.09, -0.03, 0.05], "600 K": [-0.37, -0.25, -0.13, 0.01], "900 K": [-0.6, -0.42, -0.24, -0.06]}, "conductivity_mass_in_electron_masses": {"300 K": [3.0, 3.0, 3.1, 3.5], "600 K": [4.2, 4.2, 4.2, 4.6], "900 K": [5.8, 5.8, 5.8, 6.2]}, "seebeck_mass_in_electron_masses": {"300 K": [5.4, 5.4, 5.4, 5.3], "600 K": [4.7, 4.7, 4.7, 4.5], "900 K": [4.2, 4.2, 4.2, 4.0]}, "highest_power_factor_over_relaxation_time_1e10_W_per_m_K2_s": {"300 K": 15, "600 K": 23, "900 K": 23}, "doping_at_that_power_factor_per_cm3": {"300 K": 7e+20, "600 K": 1e+21, "900 K": 1e+21}, "seebeck_coefficient_at_that_power_factor_microvolt_per_K": {"300 K": 160, "600 K": 192, "900 K": 226}, "gap_of_these_bands_eV": 1.8}, "structure": {"cell": {"a": 5.65, "b": 5.115, "c": 7.685, "beta": 95.35}, "sites": [["Cu", "4e", 0.2403, 0.2303, 0.0025], ["Nb", "4e", 0.2584, 0.732, 0.2815], ["O", "4e", 0.0527, 0.0646, 0.8079], ["O", "4e", 0.247, 0.6215, 0.0056], ["O", "4e", 0.437, 0.0549, 0.1917]], "relaxed_in": "r²SCAN", "starting_structure": "a measured one from the Crystallography Open Database"}, "ground_state": {"method": "r²SCAN", "program": "dft", "energy_above_hull_meV_per_atom": 73, "magnetic_order": "none"}, "notes_on_the_results": {"notes": ["The bands are r²SCAN's, corrected by a fit to HSE06's own levels at 38 k-points. Near the edges the fit misses a point that is left out of it by about 6 meV, on average.", "The bands have a gap of 1.80 eV, against a gap of 0.81 eV in r²SCAN with spin–orbit coupling.", "Within 0.3 eV of their top, the valence bands have maxima at the zone-boundary point k = (0, 0.5, 0) (one valley, shared by 2 bands) and at the zone-boundary point k = (0, 0.5, 0.5) (one valley, shared by 2 bands, 0.25 eV lower). Here k is in the reciprocal axes of the conventional cell. Valleys with a barrier of under 15 meV between them count as one.", "The undoped values hang on the gap, and the coefficient above all on the assumption that electrons and holes have the same relaxation time. At 900 K they hold only for a perfect crystal, since a real one's defects can outnumber so few carriers. At 900 K the coefficient can be tens of μV/K off, since the sums count no state over 18 kT from the Fermi level. At 300 and 600 K the gap is too wide for the sums to give them.", "The highest power factor is sought among the dopings of 10¹⁷ to 10²¹ per cm³ that give the coefficient the carriers' own sign, and leave the Fermi level within 0.5 eV of the gap. At 600 and 900 K it is still rising at one of those limits.", "The remaining notes are on the crystal's structure and ground state.", "The crystal's relaxation began in space group Pc with 20 atoms in the primitive cell, and ended within 0.03 Å of the higher symmetry of space group P2_1/c.", "Another structure of this formula, a measured one (COD 1530352) in space group C2/m, lies 41 meV per atom below the crystal."]}, "run_times": {"this_property": ["r²SCAN+SOC single point with band energies, 9 runs (20 atoms, 80 k-points): from 33 s (bands at 7 k-points) to 75 s (bands at 58 k-points) on 16 vCPUs (AMD EPYC), summing to 8.1 min.", "Gaussian-process model of a hybrid's correction to the bands, 3 runs: 2 to 3 s each on 4 vCPUs (Intel Xeon), summing to 7 s.", "HSE06+SOC single point with band energies, 4 runs (20 atoms, 18 k-points, light settings): from 2.2 min (bands at 6 k-points) to 2.5 min (bands at 9 k-points) on 32 vCPUs (AMD EPYC), summing to 9.2 min.", "BoltzTraP2, band interpolation and Boltzmann transport (20 atoms, 21 bands, 275 irreducible k-points): 7 s on 4 vCPUs (Intel Xeon).", "BoltzTraP2, band interpolation and search for valleys (20 atoms, 21 bands, 275 irreducible k-points): 3 s on 4 vCPUs (Intel Xeon).", "Together these used 7.1 vCPU-hours."]}}